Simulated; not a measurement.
{"formula": "CaLa5Ag6", "space_group": "Cmmm", "property": "Bader charges", "method": {"name": "r²SCAN, with Bader's analysis of the density", "program": "our DFT code", "known_error": "In our tests on over 100 crystals, our DFT code's and VASP's mean charges of an element differed by 0.01 e in the median, and by about 0.3 e at most, in perchlorates, where our DFT code's match a calculation with all the electrons."}, "notes": ["A Bader charge is not an oxidation state: in a salt it's usually smaller, and in an alloy it also counts how the atoms share the space.", "Our own script averages the atoms' charges, and gives any maximum of the density on a bond between two like atoms of a non-metal or metalloid to those atoms.", "Electrons between the atoms, as in an electride, count as an atom's unless the density has a maximum there."], "structure": {"cell": {"a": 5.379, "b": 16.127, "c": 7.565}, "sites": [["Ca", "2a", 0, 0, 0], ["La", "2d", 0, 0, 0.5], ["La", "4i", 0, 0.3367, 0], ["La", "4j", 0, 0.332, 0.5], ["Ag", "4l", 0, 0.5, 0.2533], ["Ag", "8n", 0, 0.1662, 0.2458]], "relaxed_in": "r²SCAN", "starting_structure": "a calculated one from the Alexandria database"}, "values": {"mean_charges_e": {"Ca": 1.33, "La": 1.32, "Ag": -1.32}, "mean_basin_volumes_Å3": {"Ca": 15.5, "La": 24.9, "Ag": 31.3}}, "ground_state": {"method": "r²SCAN", "program": "our DFT code", "energy_above_hull_meV_per_atom": 9, "magnetic_order": "none"}, "run_times": {"this_property": ["Our DFT code, r²SCAN single point with Bader charges (12 atoms, 270 k-points): 19 s on 16 vCPUs (AMD EPYC)."]}}